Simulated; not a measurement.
{"formula": "Fe3Sn", "space_group": "Pm-3m", "property": "orbital make-up of the electronic states", "method": {"name": "r²SCAN, with Löwdin's projections of the states", "program": "our DFT code", "known_error": "In our tests on 61 crystals, our DFT code and VASP agreed within 0.05 eV on a centre and 1 point on a share nine times in ten, but another choice of orbitals often changes a share by 10 to 60% of itself, and typically moves a centre by 0.1 eV, or by 0.3 for an early metal's d and 0.7 for a metal's p."}, "notes": ["Our DFT code projects the states on free atoms' orbitals, made orthogonal by Löwdin's method, and our own script averages over energy, so counts and shares are approximate.", "A shell's centre is the mean energy of the middle 80% of its filled states, over all its element's atoms, and its marks are the means around their 10% and 90% points. Its count includes its share of the bonds, so a formally empty shell has one too.", "Energies are from the Fermi level, and states are counted down to −12 eV, or −17 for Sn 5s and Sn 5p. A shell may have gaps between its marks, so its centre is a mean and needn't be a level. Weight in a distant band can pull a mark far out, and the centre too.", "Densities of states are of both spins, and are converged to about 5%, except beside narrow peaks and in dips. Those at the Fermi level are averaged over about 0.1 eV, so beside a steep edge they take in its tail.", "The rest of the states lies in shells that aren't named, such as most elements' outer s, or in no orbital, as between the atoms. Most metals' empty p shells aren't projected on, so their neighbours' counts and shares take in part of that weight.", "These states are calculated without spin–orbit coupling, which would split Sn 5p.", "The remaining notes are on the crystal's structure and ground state.", "A real form can lie above another if it is made at high pressure or temperature. DFT can also misrank two forms, as r²SCAN puts rutile above anatase, and hcp Co above bcc.", "r²SCAN puts the magnetic metals Cr, Fe and Co too low in energy beside many of their compounds, so one that has been made can seem unstable, most of all where that element is among its competing phases. r²SCAN puts grey tin, the reference for Sn, about 0.1 eV per atom too far below white tin, the metal (against the real difference in Mehl et al., arXiv:2010.07168). So a metal's formation energy can be about 0.1 eV too high for each Sn atom, as our fit to measured intermetallics also finds, with a wide scatter. That changes its energy above the hull only where elemental Sn is a competing phase.", "r²SCAN can give a metal moments that are too large, or that the real one lacks, and can choose the wrong order."], "structure": {"cell": {"a": 3.825}, "sites": [["Fe", "3c", 0, 0.5, 0.5], ["Sn", "1a", 0, 0, 0]], "relaxed_in": "r²SCAN", "starting_structure": "a calculated one from the Alexandria database"}, "values": {"filled_shells": {"Fe 3d": {"electrons_per_atom": 6.8, "centre_eV": -2.77, "lower_mark_eV": -4.6, "upper_mark_eV": -0.9}, "Sn 5s": {"electrons_per_atom": 1.5, "centre_eV": -8.73, "lower_mark_eV": -10.6, "upper_mark_eV": -3.5}, "Sn 5p": {"electrons_per_atom": 3.3, "centre_eV": -4.21, "lower_mark_eV": -6.8, "upper_mark_eV": -1.0}}, "states_at_the_fermi_level_per_eV_per_atom": 0.39, "mean_states_per_eV_per_atom_in_ranges_from_the_fermi_level": {"−1.5 to 0 eV": 0.77, "−0.3 to 0 eV": 0.45, "0 to 0.3 eV": 0.35, "0 to 1.5 eV": 0.84}, "shares_at_the_fermi_level_percent": {"Fe 3d": 70, "Sn 5p": 18, "Sn 5s": 2, "the rest": 10}, "states_at_the_fermi_level_per_eV_per_atom_of_its_element": {"Fe 3d": 0.36, "Sn 5s": 0.038, "Sn 5p": 0.28}}, "ground_state": {"method": "r²SCAN", "program": "our DFT code", "energy_above_hull_meV_per_atom": 92, "magnetic_order": "ferromagnetic"}, "notes_on_the_results": {"notes": ["Within 1.5 eV of the Fermi level the density of states, per eV and atom and averaged over about 0.1 eV, is highest (1.48) at the upper end of that range. Within 1.5 eV of the Fermi level it is lowest (0.33) at +0.15 eV.", "The remaining notes are on the crystal's structure and ground state.", "Another structure of this formula, a measured one (COD 1538363) in space group P6_3/mmc, lies 28 meV per atom below the crystal."]}, "run_times": {"this_property": ["Our DFT code, r²SCAN single point with density of states (4 atoms, 9×9×9 k-mesh, 17×17×17 k-mesh for the density of states, spin-polarised): 18 s on 4 vCPUs (AMD EPYC)."]}}